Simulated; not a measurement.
{"formula": "Y4ScSe5", "space_group": "I4/m", "property": "orbital make-up of the electronic states", "method": {"name": "r²SCAN, with Löwdin's projections of the states", "program": "our DFT code", "known_error": "In our tests on 61 crystals, our DFT code and VASP agreed within 0.05 eV on a centre and 1 point on a share nine times in ten, but another choice of orbitals often changes a share by 10 to 60% of itself, and typically moves a centre by 0.1 eV, or by 0.3 for an early metal's d and 0.7 for a metal's p."}, "notes": ["Our DFT code projects the states on free atoms' orbitals, made orthogonal by Löwdin's method, and our own script averages over energy, so counts and shares are approximate.", "A shell's centre is the mean energy of the middle 80% of its filled states, over all its element's atoms, and its marks are the means around their 10% and 90% points. Its count includes its share of the bonds, so a formally empty shell has one too.", "Energies are from the Fermi level, and states are counted down to −17 eV. A shell may have gaps between its marks, so its centre is a mean and needn't be a level. Weight in a distant band can pull a mark far out, and the centre too.", "Densities of states are of both spins, and are converged to about 5%, except beside narrow peaks and in dips. Those at the Fermi level are averaged over about 0.1 eV, so beside a steep edge they take in its tail.", "The rest of the states lies in shells that aren't named, such as most elements' outer s, or in no orbital, as between the atoms. Most metals' empty p shells aren't projected on, so their neighbours' counts and shares take in part of that weight.", "The d shells of Y and Sc are wide enough to take in part of the neighbours' states, so their weight in the filled states and at the Fermi level can be too high.", "These states are calculated without spin–orbit coupling, which would split Se 4p."], "structure": {"cell": {"a": 9.019, "c": 5.71}, "sites": [["Y", "8h", 0.1967, 0.404, 0], ["Sc", "2a", 0, 0, 0], ["Se", "2b", 0, 0, 0.5], ["Se", "8h", 0.0996, 0.7094, 0]], "relaxed_in": "r²SCAN", "starting_structure": "a calculated one from the Alexandria database"}, "values": {"filled_shells": {"Y 4d": {"electrons_per_atom": 2.2, "centre_eV": null, "lower_mark_eV": null, "upper_mark_eV": -0.3}, "Sc 3d": {"electrons_per_atom": 1.9, "centre_eV": -2.93, "lower_mark_eV": null, "upper_mark_eV": -0.2}, "Se 4p": {"electrons_per_atom": 4.6, "centre_eV": -5.3, "lower_mark_eV": -6.5, "upper_mark_eV": -4.3}}, "states_at_the_fermi_level_per_eV_per_atom": 0.51, "mean_states_per_eV_per_atom_in_ranges_from_the_fermi_level": {"−1.5 to 0 eV": 0.3, "−0.3 to 0 eV": 0.49, "0 to 0.3 eV": 0.56, "0 to 1.5 eV": 0.87}, "shares_at_the_fermi_level_percent": {"Y 4d": 60, "Sc 3d": 24, "Se 4p": 7, "the rest": 8}, "states_at_the_fermi_level_per_eV_per_atom_of_its_element": {"Y 4d": 0.78, "Sc 3d": 1.25, "Se 4p": 0.074}}, "ground_state": {"method": "r²SCAN", "program": "our DFT code", "energy_above_hull_meV_per_atom": 19, "magnetic_order": "none"}, "notes_on_the_results": {"notes": ["Part of Y 4d lies far down, among the s bands, which pull its lower mark down to −11.1 eV, and can pull its centre too, which comes out at −3.88 eV, so neither is given as a value.", "Part of Sc 3d lies far down, among the s bands, which pull its lower mark down to −8.1 eV, so that isn't given as a value.", "Within 1.5 eV of the Fermi level the density of states, per eV and atom and averaged over about 0.1 eV, is highest (1.21) at the upper end of that range. Within 1.5 eV of the Fermi level it is lowest (0.13) at the lower end of that range."]}, "run_times": {"this_property": ["Our DFT code, r²SCAN single point with density of states (10 atoms, 8×8×8 k-mesh, 14×14×14 k-mesh for the density of states): 61 s on 16 vCPUs (Intel Xeon)."]}}